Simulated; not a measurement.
{"formula": "Li3CuNb4O12", "space_group": "P1", "property": "refractive index and optical absorption", "method": {"name": "r²SCAN by independent particles, moved to HSE06's gap, without excitons, local fields, phonons or spin–orbit coupling", "program": "dft", "known_error": "In our tests on 54 crystals with direct gaps over 1.2 eV, it missed the refractive index measured below the gap by 3% on average, while Abbe numbers were about a quarter too high, and absorption near the edge was often only half the measured."}, "notes": ["The onsets share the error of HSE06's gap. In our tests on 25 oxides of early transition metals to which it gave 2 to 4 eV, HSE06 missed the measured gap, mostly an edge of absorption, by 0.4 eV on average, and was usually too wide.", "Coordinates of k are in the reciprocal axes of the conventional cell.", "The remaining notes are on the crystal's structure and ground state.", "r²SCAN binds monovalent Cu in oxides too weakly against divalent Cu and the metal, by about 0.1 eV for each Cu atom in our test against measurement. So it makes Cu₂O unstable against CuO and Cu, though the real one is stable.", "r²SCAN puts Cu's and Ag's filled d levels too high, so such a compound's gap is typically 0.8 to 1.5 eV too narrow, and can close."], "caution": "Some of these results are doubtful; see the notes after them.", "structure": {"cell": {"a": 5.161, "b": 5.526, "c": 7.56, "alpha": 84.64, "beta": 89.98, "gamma": 89.95}, "sites": [["Li", "1a", 0, 0, 0], ["Li", "1a", -0.0003, 0.9967, 0.4934], ["Li", "1a", 0.4927, 0.5028, 0.9983], ["Cu", "1a", 0.4971, 0.5907, 0.5393], ["Nb", "1a", 0.498, 0.0656, 0.7758], ["Nb", "1a", 0.5, 0.071, 0.2754], ["Nb", "1a", 0.9937, 0.5664, 0.7865], ["Nb", "1a", 0.9946, 0.5594, 0.2798], ["O", "1a", 0.1229, 0.6106, 0.0439], ["O", "1a", 0.1784, 0.9174, 0.7384], ["O", "1a", 0.1824, 0.2822, 0.3588], ["O", "1a", 0.2955, 0.7937, 0.3598], ["O", "1a", 0.3191, 0.415, 0.7451], ["O", "1a", 0.3724, 0.1077, 0.042], ["O", "1a", 0.6259, 0.0988, 0.5434], ["O", "1a", 0.6783, 0.41, 0.2298], ["O", "1a", 0.6928, 0.7889, 0.8652], ["O", "1a", 0.8051, 0.2874, 0.8628], ["O", "1a", 0.8127, 0.9104, 0.2363], ["O", "1a", 0.8803, 0.6114, 0.5441]], "relaxed_in": "r²SCAN", "starting_structure": "a calculated one from the Alexandria database"}, "values": {"refractive_index_at_long_wavelengths": 2.29, "electronic_permittivity": 5.24, "refractive_index_at_589_nm": 2.43, "refractive_index_at_589_nm_by_polarisation": {"at 30° from b": 2.31, "at 36° from c": 2.48, "at 4° from a": 2.5}, "birefringence_at_long_wavelengths": 0.137, "birefringence_at_589_nm": 0.19, "abbe_number": null, "onset_of_direct_absorption_at_1_per_μm_eV": 2.63, "onset_above_band_gap_eV": 0.03, "onset_of_direct_absorption_at_10_per_μm_eV": 2.83, "direct_absorption_at_589_nm_per_μm": 0, "efficiency_of_an_ideal_solar_cell_0.5_μm_thick_by_direct_absorption_percent": 9.9}, "ground_state": {"method": "r²SCAN", "program": "dft", "energy_above_hull_meV_per_atom": 26, "magnetic_order": "none"}, "notes_on_the_results": {"notes": ["Every transition is moved up by 1.18 eV, which makes the least direct gap 2.61 eV, as in HSE06. That is also its band gap. The calculated cell is nearly 2 copies of a smaller one, whose bands it folds together, so the least direct gap here may be an indirect gap of that smaller cell.", "The transition across r²SCAN's least direct gap, at a point near k = (0.5, 0.42, 0.08) in this cell's folded zone, is weak: its Kane energy 2|p|²/m is 0.06 eV, as a mean over polarisations. No transition at that point up to 3.0 eV higher has a mean Kane energy of 1 eV.", "The polarisations' onsets lie close together: their spread, from where one reaches 1 per μm to where all do, is 0.06 eV.", "Up to 10 eV, the mean ε₂, smoothed by 0.1 eV, has peaks of 2.4 at 3.3 eV and 8.8 at 6.9 eV.", "The mean index rises by 0.2152 from 656 to 486 nm, for an Abbe number of 6.7, which doesn't count, since the crystal absorbs at or near those wavelengths.", "Sunlight (AM1.5G) offers 5.0 mA/cm² above the band gap of 2.61 eV, of which a film 500 nm thick on a mirror, with no reflection at its front, absorbs 4.7. With only the radiative loss of a perfect absorber with that gap, a film's efficiency would be 9.9%.", "Spin–orbit coupling, which is left out, narrows the band gap by 0.07 eV, and may move the onsets by as much."]}, "run_times": {"this_property": ["HSE06 single point with band energies (20 atoms, 72 k-points, bands at 7 k-points): 33 s on 16 vCPUs (AMD EPYC).", "r²SCAN single point with independent-particle optics (20 atoms, 80 k-points, 147 bands, k·p interpolation between the k-points): 37 s on 16 vCPUs (Intel Xeon).", "r²SCAN single point with independent-particle optics (20 atoms, 80 k-points, 1 k-point for the optics, 45 empty bands): 28 s on 16 vCPUs (Intel Xeon).", "Together these used 26 vCPU-minutes."]}}